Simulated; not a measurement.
{"formula": "ZnCr2Se4", "space_group": "Fd-3m", "property": "relaxed structure and ground state", "method": {"name": "optB88-vdW", "program": "VASP 6.6.1", "in_general": "The crystal is relaxed with density functional theory in VASP, a plane-wave PAW code, using optB88-vdW, a nonlocal van der Waals functional, with spin. DFT starts from a learned potential's guess (PET-MAD or PET-OMat) where that lies near the starting structure, and from the starting structure too where the guess goes far. A few collinear magnetic orders are tried wherever a moment survives, and the relaxation keeps the starting symmetry unless such an order lowers it. All this is at 0 K, for perfectly ordered crystals, without zero-point energy, spin–orbit coupling or a Hubbard U. VASP gives the energies, forces and stresses, and our own optimiser moves the atoms and the cell, with the stress corrected for the finite cutoff.", "caveats": ["This functional's exchange is a GGA's, which makes a magnetic insulator's gap far too narrow, or closes it. In our test rev-vdW-DF2 gave NiCl₂ 1.0 eV, where HSE06 gave 4.2."]}, "notes": ["This functional's exchange is a GGA's, which makes a magnetic insulator's gap far too narrow, or closes it. In our test rev-vdW-DF2 gave NiCl₂ 1.0 eV, where HSE06 gave 4.2."], "values": {"volume_Å3_per_atom": 21.19, "density_g_per_cm3": 5.43, "formation_energy_eV_per_atom": -0.612, "band_gap_eV": 0.1, "least_direct_gap_eV": 0.18, "magnetic_order": "ferromagnetic", "net_spin_moment_μB_per_formula_unit": 6.0, "largest_atomic_spin_moment_μB": 2.84}, "structure": {"origin_choice": 2, "cell": {"a": 10.586}, "sites": [["Zn", "8a", 0.125, 0.125, 0.125], ["Cr", "16d", 0.5, 0.5, 0.5], ["Se", "32e", 0.2601, 0.2601, 0.2601]], "relaxed_in": "optB88-vdW", "starting_structure": "a calculated one from the Materials Project", "before_relaxation": {"space_group": "Fd-3m", "origin_choice": 2, "cell": {"a": 10.542}, "sites": [["Zn", "8a", 0.125, 0.125, 0.125], ["Cr", "16d", 0.5, 0.5, 0.5], ["Se", "32e", 0.2596, 0.2596, 0.2596]]}}, "notes_on_the_results": {"notes": ["Relaxed ZnCr₂Se₄: space group Fd-3m, 14 atoms in the primitive cell, 21.19 Å³ per atom, 5.43 g/cm³", "Neighbours: Zn has 4 Se at 2.48 Å [ZnSe₄ tetrahedron]. Cr has 6 Se at 2.54 Å [CrSe₆ octahedron, angles 85 to 95°]. Se has 1 Zn at 2.48 Å and 3 Cr at 2.54 Å. The shortest Cr–Cr distance is 3.74 Å.", "Formation energy: −0.612 eV per atom, from hcp Zn (space group P6_3/mmc), antiferromagnetic bcc Cr (space group Im-3m) and trigonal Se (space group P3_121).", "Magnetism: ferromagnetic, with a net moment of 6.00 μB per formula unit (μ₀M = 0.471 T). The moments within atomic spheres, whose radii are about 0.4 of each atom's shortest bond and so grow with it, are Cr 2.84, Se −0.07 μB.", "This is the lowest state found from six collinear starts. On the structure relaxed from parallel spins, rougher runs with fewer k-points give the states these energies in meV per Cr, by the share of Cr–Cr pairs that are opposed: parallel, 0; 1/4 at 3.74 Å and half at 6.48 Å, +5.0; 1/3 at 3.74 Å and 2/3 at 6.48 Å, +5.3; 2/3 at 3.74 Å and 1/3 at 6.48 Å, +25. With each relaxed and with the full k-points, the best other state lies 2.8 meV per Cr higher. The gap depends on that small lead: on the k-points of the final runs in optB88-vdW, the opposed order at +2.8 meV per Cr has a gap about 0.6 eV wider than this one's. The list leaves out further states, from +37 up.", "Band gap (optB88-vdW): 0.10 eV, from the top of the valence bands at a point near k = (0.38, 0.29, 0) in the majority spin to the bottom of the conduction bands at Γ in the other. At their nearest, the two edges' k-points lie 0.28 Å⁻¹ apart. The least direct gap within one spin is 0.18 eV, at Γ. Here k is in the reciprocal axes of the conventional cell."]}, "run_times": {"this_calculation": ["VASP, optB88-vdW single point, 6 runs (14 atoms): from 33 s (3×3×3 k-mesh, light settings) to 2.0 min (4×4×4 k-mesh, spin-polarised) on 16 vCPUs, summing to 6.1 min.", "VASP, optB88-vdW single point, 4 runs (28 atoms, 32 k-points, spin-polarised): from 2.9 min (light settings) to 5.2 min on 32 vCPUs, summing to 17 min.", "The learned potential PET-OMat, finite-difference Hessian to precondition DFT's relaxation, 2 runs: 9 s (14 atoms) and 11 s (28 atoms) on 4 vCPUs.", "VASP, optB88-vdW relaxation (14 atoms, 3×3×3 k-mesh, spin-polarised, 3 steps): 3.6 min on 16 vCPUs (AMD EPYC).", "VASP, optB88-vdW relaxation (28 atoms, 25 k-points, spin-polarised, 4 steps): 12 min on 32 vCPUs (Intel Xeon).", "VASP, optB88-vdW single point with band energies (14 atoms, 4×4×4 k-mesh, bands at 44 k-points, spin-polarised): 6.5 min on 16 vCPUs (AMD EPYC).", "Together these used 19 vCPU-hours."]}}